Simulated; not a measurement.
{"formula": "Tb7CoI12", "space_group": "R-3", "property": "lattice thermal conductivity", "of": {"temperature_K": 600}, "method": {"name": "the phonons' Boltzmann equation with three-phonon, four-phonon and isotope scattering, and wave-like tunnelling between branches, on forces from r²SCAN+rVV10", "program": "Our DFT code, phono3py 4.13 and FourPhonon 1.3, with our own scripts for the force constants", "known_error": "In our test of r²SCAN near 300 K on 7 crystals with such strongly damped phonons, it was typically a factor of 1.4 from the measured value, and mostly too low."}, "notes": ["The crystal is taken as perfectly ordered, and any mixing of its elements on one kind of site, as in a solid solution, would usually lower the conductivity, and greatly if their masses differ widely.", "The conductivity is a mean over directions, for the perfect lattice as it is at 0 K, whether or not that survives to this temperature.", "The force constants were fitted to the forces in 70 randomly displaced supercells, without the long-range forces of Born charges, for which the crystal's gap in r²SCAN+rVV10 is too narrow.", "The strongest bonds set the cubic forces' share, which says little of a loosely held atom.", "The carriers' medians are weighted by the heat that each mode carries, and that of the free path needn't be the product of the other two. These medians follow whichever modes still carry the heat, so more scattering can raise them.", "Branches are counted from the lowest at each wavevector.", "The phonons' mesh has 375 wavevectors, and a listed mode's share of the heat is that of all its equivalent wavevectors together. The modes nearest Γ also stand for the longer waves that the mesh misses, so their shares, and those of the lowest frequencies, depend on the mesh.", "Tunnelling between branches is in the conductivity, and is left out of the shares of the heat and of the medians.", "The 4f levels of Tb, which scatter phonons and hold heat in a real crystal, are left out.", "An element's sites are numbered in the order in which the structure lists them.", "Wavevectors q are in the reciprocal axes of the conventional cell. After ≡ comes the shortest equivalent one.", "Our tests of these vibrations against measurement had no crystal with a partly filled 4f shell in the core.", "The values leave out spin–orbit coupling.", "The remaining notes are on the crystal's structure and ground state.", "Tb is calculated as trivalent, with its 4f electrons held in the core, so their moment and levels are left out. Its PAW file is pslibrary's, regenerated with an added f projector that was set by agreement with VASP.", "The ground state's values with spin–orbit coupling are our DFT code's without it, plus the changes that VASP finds in r²SCAN, since our DFT code can't add it with our PAW files that hold 4f electrons in the core."], "caution": "Some of these results are doubtful; see the notes after them.", "values": {"conductivity_W_per_m_K": 0.38, "conductivity_by_axis_W_per_m_K": {"a": 0.37, "b": 0.37, "c": 0.39}, "isotopically_pure_conductivity_W_per_m_K": 0.38, "conductivity_in_100_nm_grains_W_per_m_K": 0.32, "conductivity_by_axis_within_one_100_nm_grain_W_per_m_K": {"a": 0.31, "b": 0.31, "c": 0.34}, "frequency_below_which_heat_is_carried_in_100_nm_grains_cm-1": {"50%": 21, "90%": 71}, "percent_of_heat_by_the_lowest_three_branches_in_100_nm_grains": 78, "lattice_thermal_diffusivity_mm2_per_s": 0.33, "isochoric_heat_capacity_MJ_per_m3_K": 1.13, "heat_carriers": {"median_free_path_nm": 16, "median_speed_km_per_s": 1.4, "median_lifetime_ps": 11, "percent_of_heat_capacity_that_carries_half_the_heat": 0.56}, "frequency_below_which_heat_is_carried_cm-1": {"50%": 20, "90%": 55}, "percent_of_heat_by_frequency_cm-1": {"0 to 20": 53, "20 to 40": 34, "40 to 60": 4, "60 to 80": 2, "80 to 100": 2, "100 to 120": 1, "over 120": 4}, "percent_of_heat_by_branch": {"1": 30, "2": 25, "3": 26, "4": 3, "5": 1, "6": 1, "7 to 60": 13}, "modes_that_carry_the_most_heat": [{"branch": 3, "at": "q = (1/5, 0, 0)", "equivalent_wavevectors": 6, "frequency_cm-1": 13, "speed_km_per_s": 2.6, "lifetime_ps": 24, "percent_of_heat": 8.0}, {"branch": 2, "at": "q = (1/5, 0, 0)", "equivalent_wavevectors": 6, "frequency_cm-1": 8, "speed_km_per_s": 1.6, "lifetime_ps": 39, "percent_of_heat": 5.1}, {"branch": 1, "at": "q = (1/5, 0, 0)", "equivalent_wavevectors": 6, "frequency_cm-1": 7, "speed_km_per_s": 1.5, "lifetime_ps": 40, "percent_of_heat": 4.4}, {"branch": 1, "at": "q = (1/5, 0, 1/5)", "equivalent_wavevectors": 6, "frequency_cm-1": 11, "speed_km_per_s": 1.3, "lifetime_ps": 32, "percent_of_heat": 3.1}, {"branch": 3, "at": "q = (0, 1/5, 1/5)", "equivalent_wavevectors": 6, "frequency_cm-1": 19, "speed_km_per_s": 2.2, "lifetime_ps": 11, "percent_of_heat": 2.8}, {"branch": 3, "at": "q = (1/5, 1/5, 0)", "equivalent_wavevectors": 6, "frequency_cm-1": 22, "speed_km_per_s": 2.3, "lifetime_ps": 11, "percent_of_heat": 2.5}, {"branch": 3, "at": "q = (1/5, 0, 1/5)", "equivalent_wavevectors": 6, "frequency_cm-1": 20, "speed_km_per_s": 2.3, "lifetime_ps": 8.7, "percent_of_heat": 2.5}, {"branch": 1, "at": "q = (0, 1/5, 1/5)", "equivalent_wavevectors": 6, "frequency_cm-1": 12, "speed_km_per_s": 1.5, "lifetime_ps": 19, "percent_of_heat": 2.2}], "heat_capacity_weighted_anharmonic_linewidth_percent_of_frequency": 4.9, "cubic_forces_at_classical_thermal_displacements_percent_of_harmonic": 29, "four_phonon_percent_of_heat_carrying_phonons_scattering": 12, "tunnelling_percent_of_conductivity": 24}, "structure": {"cell": {"a": 15.34, "c": 10.715}, "sites": [["Tb", "3a", 0, 0, 0], ["Tb", "18f", 0.043, 0.1563, 0.3629], ["Co", "3b", 0, 0, 0.5], ["I", "18f", 0.0162, 0.5874, 0.1601], ["I", "18f", 0.0508, 0.1819, 0.8389]], "relaxed_in": "r²SCAN+rVV10", "starting_structure": "a calculated one from the Materials Project"}, "ground_state": {"method": "r²SCAN+rVV10", "program": "our DFT code", "energy_above_hull_meV_per_atom": 0, "magnetic_order_without_4f_moments": "none"}, "notes_on_the_results": {"notes": ["The conductivity would be 12% higher without four-phonon scattering, and 1% higher in the relaxation-time approximation.", "Our own correction for the longest sound waves, which phono3py's mesh samples poorly, gives 12% of the conductivity.", "The grains' walls are taken to scatter every phonon. The conductivity in grains includes 0.09 W/(m K) of tunnelling, which was calculated again with the walls' scattering added to the modes' widths. The values by axis within one grain include tunnelling.", "Tunnelling isn't calculated again for the mean values without four-phonon scattering and with one isotope of each element, but is held at 0.09 W/(m K).", "By the fitted force constants, the lowest optical mode at Γ is 36 cm⁻¹, with 99% of its kinetic energy on I (99% on I1); and the lowest mode of the waves that double the cell, at q = (0, 1/2, 1) ≡ (1/2, 1/2, 0), is 23 cm⁻¹, with 50% of its kinetic energy on I (34% on I2 and 16% on I1) and 48% on Tb (36% on Tb2 and 11% on Tb1). Under 40 cm⁻¹ the fit can be off by tens of cm⁻¹, and can hide a weak instability. A mode can be low because its atoms are heavy, so these shares needn't show which atom is held most loosely.", "At 600 K its phonons are strongly damped. Heat then also shifts their frequencies, which is left out, and can change the value by a third or more.", "A separate calculation of its harmonic spectrum, by frozen waves, found no imaginary mode at its own wavevectors.", "The remaining notes are on the crystal's structure and ground state.", "The ground state's band edges weren't searched for again with spin–orbit coupling, so its gap with that may be too wide.", "In r²SCAN+rVV10, a gap as narrow as this crystal's is often half the real one, or less."]}, "run_times": {"this_property": ["Drawing of randomly displaced supercells: 2 s on 4 vCPUs (Intel Xeon).", "Our DFT code, r²SCAN+rVV10 single point, 74 runs: from 47 s (60 atoms, 9 k-points) to 7.9 min (100 atoms, 16 k-points) on 16 vCPUs, summing to 3.6 h.", "phono3py and FourPhonon, phonon Boltzmann transport with three-phonon scattering and randomly sampled four-phonon processes, after a fit of force constants to given forces (20 atoms, 375 three-phonon q-points): 3.1 min on 16 vCPUs (Intel Xeon).", "Together these used 58 vCPU-hours."]}}